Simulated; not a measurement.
{"material": "amorphous Si₆₆Zn₁₈Al₁₆ oxide", "nominal_atomic_percent": {"Al": 5.84, "O": 63.5, "Si": 24.09, "Zn": 6.57}, "how_its_cells_were_made": "The learned potential PET-MAD-S 1.6 cooled 6 melts of about 101 atoms (starting temperature 4000 to 4400 K) at 89 to 96 K/ps, with its pressure corrected to DFT's, to 45% of their starting temperature, and then to 300 K in a few ps. VASP, in r²SCAN+rVV10 without spin, then relaxed each glass's atoms and volume at 0 K. Springs kept the hot anions from pairing. So fast a quench leaves more disorder than a real glass has, and the composition may really crystallise or unmix.", "cell": "Number 1 of 6. One cell's values scatter about the glass's.", "atoms_in_the_cell": {"Al": 6, "O": 64, "Si": 24, "Zn": 7}, "structure": {"method": "A learned potential's quench, last relaxed in r²SCAN+rVV10 by our DFT code.", "cubic_cell_side_angstrom": 11.069, "positions_angstrom": {"Al": [[4.26, 8.88, 7.95], [5.43, 1.55, 9.23], [7.53, 5.71, 5.03], [10.18, 4.13, 10.28], [10.4, 6.63, 3.42], [6.83, 4.1, 10.59]], "O": [[7.01, 1.16, 8.76], [6.64, 0.78, 5.11], [10.52, 2.88, 4.27], [7.12, 1.57, 1.06], [7.41, 9.63, 9.05], [9.11, 5.32, 4.08], [2.78, 4.1, 3.56], [2.56, 10.35, 2.97], [1.33, 8.26, 6.74], [3.08, 10.05, 7.45], [9.43, 0.35, 8.91], [8.56, 3.38, 10.8], [4.5, 9.26, 9.62], [6.47, 4.99, 3.86], [4.73, 2.01, 7.71], [3.87, 7.2, 7.89], [2.74, 3.23, 8.73], [6.58, 4.51, 1.18], [5.47, 3.03, 10.21], [4.04, 0.05, 5.02], [9.22, 7.94, 3.09], [1.32, 1.03, 1.39], [0.56, 0.81, 9.99], [4.49, 5.61, 2.21], [4.6, 6.77, 5.38], [8.83, 3.19, 2.34], [8.77, 7.92, 0.57], [8.85, 1.82, 5.98], [4.69, 2.41, 4.17], [2.3, 5.87, 6.18], [7.15, 7.48, 5.19], [10.92, 4.86, 2.58], [5.52, 8.93, 6.58], [2.12, 5.14, 1.17], [0.41, 1.8, 6.62], [2.91, 3.05, 6.06], [9.73, 1.17, 0.84], [6.77, 5.32, 9.38], [0.25, 9.8, 1.83], [3.76, 3.17, 1.24], [5.46, 0.28, 2.84], [8.18, 7.29, 8.22], [2.17, 1.59, 4.07], [7.31, 9.47, 2.22], [4.44, 4.73, 7.23], [0.04, 6.2, 7.41], [9.19, 5.01, 8.76], [0.21, 3.12, 0.21], [10.75, 5.62, 11.02], [7.51, 5.24, 6.7], [10.07, 4.04, 6.42], [8.07, 10.55, 6.83], [10.51, 9.26, 10.0], [6.84, 6.92, 2.14], [9.0, 10.79, 4.35], [4.94, 9.5, 1.14], [0.12, 3.81, 8.81], [5.3, 8.87, 3.82], [0.24, 6.88, 4.82], [0.39, 7.08, 1.93], [2.56, 10.04, 0.33], [0.52, 10.43, 7.85], [1.47, 10.43, 5.37], [4.58, 0.62, 10.6]], "Si": [[3.12, 2.83, 4.49], [5.73, 9.75, 2.51], [3.82, 6.15, 6.7], [8.19, 0.44, 5.48], [3.32, 4.51, 2.09], [0.57, 5.59, 1.27], [5.25, 0.89, 4.36], [0.98, 6.8, 6.22], [1.63, 9.81, 6.87], [9.77, 3.96, 3.36], [8.0, 8.01, 1.98], [6.12, 5.46, 2.37], [10.47, 4.79, 7.75], [7.94, 11.01, 8.45], [10.8, 10.64, 9.22], [3.78, 3.26, 7.42], [10.31, 2.53, 5.86], [2.54, 0.05, 4.4], [8.52, 2.28, 1.03], [0.18, 1.55, 0.38], [7.77, 5.72, 8.21], [1.7, 10.54, 1.62], [5.6, 8.03, 5.19], [4.15, 10.11, 10.9]], "Zn": [[5.3, 1.92, 1.11], [10.75, 8.34, 0.61], [8.57, 8.35, 9.82], [10.0, 9.89, 3.17], [7.4, 8.64, 7.13], [1.1, 2.2, 8.3], [3.49, 3.37, 10.43]]}}, "density": {"method": "The volume that VASP's r²SCAN+rVV10 gave after the learned potential's quench.", "known_error": "It was 4% from the measured density (root mean square) in 45 oxide glasses and dense films.", "g_per_cm3": 2.84}, "thermal_conductivity": {"method": "Calculated by the harmonic theory of Allen and Feldman, in r²SCAN+rVV10 without spin, by our plane-wave PAW DFT code. That relaxed the cell's atoms again at its volume, to 0.003 eV/Å, and found its force constants by perturbation theory, at 500 eV and Γ. They were interpolated to 4×4×4 wavevectors, with the long-ranged forces of the Born charges. A mode's diffusivity sums its couplings to the others by the heat flux, and we gave that sum's delta function a Gaussian's standard deviation of 1.4 meV, which is four spacings of the lower half of the modes. The modes have Bose–Einstein statistics, and the structure is frozen at every temperature. Anharmonicity, the long free paths of sound waves, any electrons' heat and a film's interfaces are left out.", "known_error": "It usually reads low, and it failed its check on films. For about 55 bulk oxide glasses at room temperature, it gave a median 0.8 of the measured value, and 0.65 to 1.1 for eight in ten. About a quarter of those were measured as diffusivities, which we multiplied by our own heat capacities. For 19 oxide and nitride films the median was 0.8 too, but that range was 0.5 to 1.6, and it predicted the changes between one laboratory's films no better than assuming none. In–Zn and In–Ga–Zn oxides read 0.45 to 0.75, and no oxide of Hf or Zr could be checked. Other temperatures are nearly unchecked, and the cold values can be much lower still, as Si₃N₄'s was at 100 K.", "at_300_k_w_per_m_k": 0.896, "along_x_y_and_z_at_300_k_w_per_m_k": [0.888, 0.761, 1.04], "by_temperature_w_per_m_k": {"100 K": 0.459, "150 K": 0.63, "200 K": 0.748, "250 K": 0.833, "300 K": 0.896, "400 K": 0.982, "500 K": 1.04, "600 K": 1.07}}, "dielectric_response": {"method": "Perturbation theory in r²SCAN+rVV10 by our DFT code, on a shifted 2×2×2 mesh, with the ions' part from the harmonic modes at Γ. One soft mode can dominate that part in a cell.", "known_error": "These weren't themselves checked against measurements. In 356 oxide cells both constants were a median 2% above those of a method in VASP, whose static constant erred by about 25% against measured oxides. That one was 1.6 to 1.8 times too high for five of nine films with much La or Zr, and only 0.4 to 0.6 of the four highest measured constants, those of Nb₂O₅, SrTa₂O₆, LaLuO₃ and a bismuth borate.", "electronic_dielectric_constant": 2.45, "static_dielectric_constant": 5.54, "mean_born_charges_e": {"Al": 2.72, "O": -1.68, "Si": 3.2, "Zn": 2.01}}, "run_times": ["r²SCAN+rVV10 relaxation, perturbation theory with a field and Allen–Feldman sums in our DFT code (101 atoms): 415 s on 16 vCPUs (AMD EPYC)."]}